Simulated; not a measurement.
{"formula": "TiGa2", "space_group": "I4_1/amd", "property": "optical response and colour of a metal", "method": {"name": "r²SCAN", "program": "dft", "known_error": "In our tests on 21 metals, its reflectance near 633 nm missed the measured one by 4 percentage points in the median, but by 19 to 28 in copper, TiN and AuAl₂, and in an earlier test by 38 in VN."}, "notes": ["The spectrum is that of independent particles, without local fields or spin–orbit coupling. The free electrons' damping isn't calculated, but taken as 0.1 eV. The transitions between bands are smeared by 0.1 eV, and their lifetimes, which would smooth peaks and dips, are left out.", "A reflectance is a flat surface's at normal incidence, and the colour is that of its mirror reflection in daylight. They and ε are means over polarisations. The film is free-standing and has that mean ε, and the sunlight is AM1.5G. The sphere is far smaller than the wavelength, and a value for a range is a mean over photon energy.", "The lowest plasmon is taken as the first energy at which ε₁ rises through zero with an ε₂ under 2, or under 5 if that zero is sharp. The strongest peak of energy loss can lie far higher. Over 8 eV ε₁ often grazes zero, so the plasmon can be many eV wide, and another zero could have counted. Its energy hasn't been tested against measurement."], "structure": {"origin_choice": 2, "cell": {"a": 3.904, "c": 24.231}, "sites": [["Ti", "8e", 0, 0.25, 0.299], ["Ga", "8e", 0, 0.25, 0.1245], ["Ga", "8e", 0, 0.25, 0.7865]], "relaxed_in": "r²SCAN", "starting_structure": "a calculated one from the Materials Project"}, "values": {"unscreened_plasma_energy_of_free_electrons_eV": 3.52, "least_unscreened_plasma_energy_over_polarisations_eV": 2.93, "polarisation_of_plasmon_and_onset": "across c", "lowest_plasmon_eV": 15.41, "interband_onset_eV": null, "reflectance_percent": {"450 nm": 49, "550 nm": 51, "633 nm": 53, "650 nm": 53}, "permittivity_at_633_nm": {"ε1": 4.5, "ε2": 23}, "interband_ε2": {"0.5 eV": 58, "0.75 eV": 43, "1 eV": 36, "1.25 eV": 29, "1.5 eV": 25, "2 eV": 23, "3 eV": 17, "5 eV": 18}, "colour_CIELAB": {"L*": 77, "a*": 1, "b*": 3, "C*": 3}, "sunlight_absorbed_by_an_opaque_piece_percent": 44, "daylight_through_a_10_nm_film_percent": 22, "width_of_hyperbolic_range_eV": 0.0, "absorption_of_a_small_sphere_in_water_um2_per_um3": {"400 to 700 nm": 12, "700 to 1350 nm": 4.9}, "mean_interband_ε2_from_800_to_2500_nm": 37}, "ground_state": {"method": "r²SCAN", "program": "dft", "energy_above_hull_meV_per_atom": 0, "magnetic_order": "none"}, "notes_on_the_results": {"notes": ["The free electrons' plasma energy is 3.52 eV (3.8 across c and 2.9 along c). The plasmon is given for light polarised across c, where the crystal conducts best. That polarisation's ε₁ first rises through zero at 1.02 eV, but with an ε₂ of 27 that is too damped to count as a plasmon. The lowest zero that is sharp, or has little loss, is the plasmon at 15.41 eV.", "Up to 8 eV, the mean ε₂ of the transitions between bands has a local peak of 18 at 4.8 eV. For light polarised across c, the ε₂ of the transitions between bands is already over 1 at 0.3 eV, the lowest energy that is looked at, so no onset is given. A clear window, in which it stays under 1 just above the plasmon, is looked for only where the plasmon lies under 5 eV.", "At 633 nm, by axis, ε is 7.8 + 21i across c and −2.2 + 27i along c. Depending on the polarisation, it reflects 50% across c and 60% along c, a contrast of 10 points.", "The absorption of a small sphere of it in water has no strong, clear peak between 0.5 and 5 eV, but rises to 30 μm² per μm³ by 5 eV. The sphere's plasmon needs ε₁ near −3.5 and a small ε₂.", "From 0.37 eV to 1.00 eV, ε₁ is negative for one polarisation and positive for another, and that is the widest of several such stretches. But to count as hyperbolic it has to be larger in size than ε₂ in both, and no such range is 0.05 eV wide. Within that stretch it comes nearest at 0.51 eV, where ε is −29 + 63i across c and 21 + 74i along c."]}, "run_times": {"this_property": ["r²SCAN single point with independent-particle optics (12 atoms, 324 k-points, 77 empty bands): 21 min on 4 vCPUs (AMD EPYC)."]}}